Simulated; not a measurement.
{"formula": "CaZrTaIr2", "space_group": "I-4m2", "property": "orbital make-up of the electronic states", "method": {"name": "r²SCAN, with Löwdin's projections of the states", "program": "our DFT code", "known_error": "In our tests on 61 crystals, our DFT code and VASP agreed within 0.05 eV on a centre and 1 point on a share nine times in ten, but another choice of orbitals often changes a share by 10 to 60% of itself, and typically moves a centre by 0.1 eV, or by 0.3 for an early metal's d and 0.7 for a metal's p."}, "notes": ["Our DFT code projects the states on free atoms' orbitals, made orthogonal by Löwdin's method, and our own script averages over energy, so counts and shares are approximate.", "A shell's centre is the mean energy of the middle 80% of its filled states, over all its element's atoms, and its marks are the means around their 10% and 90% points. Its count includes its share of the bonds, so a formally empty shell has one too.", "Energies are from the Fermi level, and states are counted down to −12 eV, or −17 for Zr 4d and Ta 5d. A shell may have gaps between its marks, so its centre is a mean and needn't be a level. Weight in a distant band can pull a mark far out, and the centre too.", "Densities of states are of both spins, and are converged to about 5%, except beside narrow peaks and in dips. Those at the Fermi level are averaged over about 0.1 eV, so beside a steep edge they take in its tail.", "The rest of the states lies in shells that aren't named, such as most elements' outer s, or in no orbital, as between the atoms. Most metals' empty p shells aren't projected on, so their neighbours' counts and shares take in part of that weight.", "The empty d shell of Ca is projected on for the shares, and not for the counts.", "The d shell of Ca is wide enough to take in part of the neighbours' states, so its weight at the Fermi level can be too high.", "These states are calculated without spin–orbit coupling, which would split Ir 5d and Ta 5d."], "structure": {"cell": {"a": 4.483, "c": 10.641}, "sites": [["Ca", "2a", 0, 0, 0], ["Zr", "2c", 0, 0.5, 0.25], ["Ta", "2d", 0, 0.5, 0.75], ["Ir", "4e", 0, 0, 0.3793]], "relaxed_in": "r²SCAN", "starting_structure": "a calculated one from the Open Quantum Materials Database"}, "values": {"filled_shells": {"Zr 4d": {"electrons_per_atom": 3.2, "centre_eV": -2.62, "lower_mark_eV": -4.5, "upper_mark_eV": -0.4}, "Ta 5d": {"electrons_per_atom": 4.0, "centre_eV": -2.46, "lower_mark_eV": -4.3, "upper_mark_eV": -0.3}, "Ir 5d": {"electrons_per_atom": 8.0, "centre_eV": -3.28, "lower_mark_eV": -4.4, "upper_mark_eV": -1.8}}, "states_at_the_fermi_level_per_eV_per_atom": 0.54, "mean_states_per_eV_per_atom_in_ranges_from_the_fermi_level": {"−1.5 to 0 eV": 0.61, "−0.3 to 0 eV": 0.67, "0 to 0.3 eV": 0.42, "0 to 1.5 eV": 0.52}, "shares_at_the_fermi_level_percent": {"Ta 5d": 32, "Zr 4d": 23, "Ir 5d": 15, "Ca 3d": 11, "the rest": 19}, "states_at_the_fermi_level_per_eV_per_atom_of_its_element": {"Ca 3d": 0.3, "Zr 4d": 0.62, "Ta 5d": 0.87, "Ir 5d": 0.2}}, "ground_state": {"method": "r²SCAN", "program": "our DFT code", "energy_above_hull_meV_per_atom": 10, "magnetic_order": "none"}, "notes_on_the_results": {"notes": ["Within 1.5 eV of the Fermi level the density of states, per eV and atom and averaged over about 0.1 eV, is highest (0.95) at the upper end of that range. Within 1.5 eV of the Fermi level it is lowest (0.30) at +0.30 eV."]}, "run_times": {"this_property": ["Our DFT code, r²SCAN single point with density of states, 2 runs (5 atoms, 9×9×9 k-mesh, 16×16×16 k-mesh for the density of states): 54 to 56 s each on 4 vCPUs (AMD EPYC).", "Of these, the runs added for the analysis of the shells (methods run: r²SCAN) used 3.6 vCPU-minutes.", "Of these, the runs added for the analysis of the Fermi level (methods run: r²SCAN) used 3.7 vCPU-minutes.", "A calculation may also rest on runs that weren't added for it."]}}